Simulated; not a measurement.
{"formula": "CsBi2Br7", "space_group": "P-1", "property": "Seebeck coefficient against doping and temperature", "of": {"carriers": "electrons"}, "method": {"name": "Boltzmann equation at a constant relaxation time, on r²SCAN's bands with spin–orbit coupling and without rVV10", "program": "The DFT code and BoltzTraP2 26.3.1", "known_error": "In our only tests with gaps over 1 eV in r²SCAN, on three oxides and TiCoSb, whose gaps reach 2.2 eV, it fell short of all 14 measured coefficients, typically by a third. Our checks add no k-points between the lines that a note describes, so a value can occasionally be off by several times what they show, above all where many bands cross near an edge, as in a supercell."}, "notes": ["Each mass is that of one parabolic band with as many electrons and the same conductivity or Seebeck coefficient.", "The values without an axis are for grains of all orientations side by side. In so low a symmetry the axes are the conductivity's principal ones, which are found anew at each doping and temperature.", "While one sign of carrier conducts, the coefficient depends on how the relaxation time changes with energy, and not on its length. The second set of values has scattering in proportion to the density of states, which in doped crystals missed measurements by more, nearly always falling short, and sometimes had the wrong sign.", "The highest power factor is sought among the dopings of 10¹⁷ to 10²¹ per cm³ that give the coefficient the carriers' own sign, and leave the Fermi level within 0.5 eV of the gap.", "Doping only moves the Fermi level in the static crystal's bands, which is crude at 10²¹ per cm³. Phonon drag and polarons are left out, and whether the crystal can be so doped or so heated isn't calculated.", "The remaining notes are on the crystal's structure and ground state.", "Without spin–orbit coupling, the gap in r²SCAN+rVV10 of a compound of Pb, Bi or Po can be far wider than the real one, as it is in PbTe and Bi₂Te₃.", "With spin–orbit coupling a gap in r²SCAN+rVV10 is usually too narrow, so it needn't be nearer the real one than the gap without."], "values": {"net_doping_per_cm3": [1e+18, 1e+19, 1e+20, 1e+21], "seebeck_coefficient_microvolt_per_K": {"300 K": [-690, -491, -292, -77], "600 K": [-710, -511, -311, -94], "900 K": [-721, -522, -322, -110]}, "seebeck_coefficient_with_scattering_by_density_of_states_microvolt_per_K": {"300 K": [-712, -514, -316, -109], "600 K": [-735, -537, -337, -122], "900 K": [-742, -544, -344, -131]}, "seebeck_coefficient_by_axis_microvolt_per_K": {"best conducting": {"300 K": [-697, -498, -300, -93], "600 K": [-718, -519, -319, -101], "900 K": [-725, -527, -327, -112]}, "second": {"300 K": [-683, -485, -284, -54], "600 K": [-697, -498, -298, -79], "900 K": [-711, -512, -312, -100]}, "third": {"300 K": [-679, -481, -280, -61], "600 K": [-708, -510, -310, -102], "900 K": [-730, -531, -332, -128]}}, "conductivity_over_relaxation_time_1e18_per_ohm_m_s": {"300 K": [0.0069, 0.069, 0.68, 5.7], "600 K": [0.0053, 0.053, 0.52, 4.3], "900 K": [0.0042, 0.042, 0.41, 3.4]}, "conductivity_over_relaxation_time_by_axis_1e18_per_ohm_m_s": {"best conducting": {"300 K": [0.011, 0.11, 1.1, 9.8], "600 K": [0.0088, 0.088, 0.88, 7.7], "900 K": [0.0073, 0.072, 0.72, 6.1]}, "second": {"300 K": [0.0081, 0.081, 0.79, 6.0], "600 K": [0.0056, 0.056, 0.55, 4.1], "900 K": [0.0042, 0.042, 0.41, 3.2]}, "third": {"300 K": [0.0019, 0.019, 0.19, 1.4], "600 K": [0.0014, 0.014, 0.13, 1.1], "900 K": [0.0011, 0.011, 0.11, 0.92]}}, "fermi_level_above_the_conduction_band_bottom_eV": {"300 K": [-0.16, -0.1, -0.04, 0.04], "600 K": [-0.36, -0.24, -0.12, 0.03], "900 K": [-0.56, -0.38, -0.2, 0.01]}, "conductivity_mass_in_electron_masses": {"300 K": [4.1, 4.1, 4.1, 4.9], "600 K": [5.3, 5.3, 5.4, 6.6], "900 K": [6.7, 6.7, 6.8, 8.3]}, "seebeck_mass_in_electron_masses": {"300 K": [4.6, 4.6, 4.4, 2.7], "600 K": [2.7, 2.7, 2.6, 1.7], "900 K": [1.9, 1.9, 1.9, 1.3]}, "highest_power_factor_over_relaxation_time_1e10_W_per_m_K2_s": {"300 K": 7.4, "600 K": 6.8, "900 K": 6.1}, "doping_at_that_power_factor_per_cm3": {"300 K": 3e+20, "600 K": 4e+20, "900 K": 4e+20}, "seebeck_coefficient_at_that_power_factor_microvolt_per_K": {"300 K": -192, "600 K": -197, "900 K": -199}, "gap_of_these_bands_eV": 2.39}, "structure": {"cell": {"a": 7.518, "b": 9.559, "c": 10.575, "alpha": 76.04, "beta": 83.9, "gamma": 76.41}, "sites": [["Cs", "2i", 0.1105, 0.1377, 0.1863], ["Bi", "2i", 0.1928, 0.2946, 0.5593], ["Bi", "2i", 0.3723, 0.6404, 0.1254], ["Br", "2i", -0.0054, 0.7655, 0.1735], ["Br", "2i", 0.1309, 0.6245, 0.5717], ["Br", "2i", 0.2299, 0.0118, 0.5526], ["Br", "2i", 0.2514, 0.4861, 0.9504], ["Br", "2i", 0.3666, 0.8794, 0.9295], ["Br", "2i", 0.3981, 0.3423, 0.3247], ["Br", "2i", 0.461, 0.7919, 0.2992]], "relaxed_in": "r²SCAN+rVV10", "starting_structure": "a calculated one from the Materials Project"}, "ground_state": {"method": "r²SCAN+rVV10", "program": "dft", "energy_above_hull_meV_per_atom": 0, "magnetic_order": "none"}, "notes_on_the_results": {"notes": ["The bands have a gap of 2.39 eV, against a gap of 3.21 eV without spin–orbit coupling.", "Within 0.3 eV of their bottom, the conduction bands have minima at a point near k = (0.23, 0.31, −0.22) (2 valleys), at the zone-boundary point k = (0, 0.5, 0) (one valley, 0.15 eV higher) and at the zone-boundary point k = (0.5, 0.5, 0.5) (one valley, 0.26 eV higher). Here k is in the reciprocal axes of the conventional cell. Valleys with a barrier of under 15 meV between them count as one. Where two bands cross, the interpolation can make the crossing look like a valley.", "The sums count the calculated bands' states within 1.2 eV of the band edges, with BoltzTraP2's limit on the Fermi function's argument (fd._FD_XMAX) set to 60. For the second set, our script finds the mean squared velocity at each energy in bins of 0.005 meV, on up to eight randomly shifted k-meshes.", "BoltzTraP2 interpolated the bands from 477 k-points that symmetry leaves distinct, and misses further points near the edges by about 1 meV. The crystal's lattice planes lie up to 10.2 Å apart, so each k-point near a band edge was put on a line of 12 across the zone, at right angles to those planes. As a check, the sums were repeated with lines of half as many, and with a Fourier series that is smoother from one line to the next, each time with other random shifts. That changes the given tables of Seebeck coefficients and conductivities by 2% or less, with a coefficient's size taken as at least 86 μV/K and at most 500."]}, "run_times": {"this_property": ["r²SCAN single point (20 atoms, 12 k-points): 11 s on 4 vCPUs (AMD EPYC).", "r²SCAN single point (20 atoms, 60 k-points): 16 s on 16 vCPUs (AMD EPYC).", "r²SCAN single point with band energies, 2 runs (20 atoms, 12 k-points): 14 s (bands at 36 k-points) and 19 s (bands at 65 k-points) on 16 vCPUs (AMD EPYC).", "r²SCAN+SOC single point with band energies, 2 runs (20 atoms, 12 k-points): 59 s (bands at 31 k-points) and 4.1 min (bands at 171 k-points) on 16 vCPUs (Intel Xeon).", "r²SCAN+SOC single point with band energies, 2 runs (20 atoms, 12 k-points): 93 s (bands at 158 k-points) and 2.9 min (bands at 159 k-points) on 16 vCPUs (Intel Xeon).", "BoltzTraP2, band interpolation and Boltzmann transport, 3 runs (20 atoms, 23 bands): from 12 s (240 irreducible k-points) to 17 s (477 irreducible k-points) on 4 vCPUs (Intel Xeon), summing to 46 s.", "BoltzTraP2, band interpolation and search for valleys (20 atoms, 23 bands, 166 irreducible k-points): 3 s on 4 vCPUs (AMD EPYC).", "Together these used 2.8 vCPU-hours."]}}